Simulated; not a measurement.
{"formula": "Ag2Te", "space_group": "P2_1/c", "property": "orbital make-up of the electronic states", "method": {"name": "r²SCAN, with Löwdin's projections of the states", "program": "our DFT code", "known_error": "In our tests on 61 crystals, our DFT code and VASP agreed within 0.05 eV on a centre and 1 point on a share nine times in ten, but another choice of orbitals often changes a share by 10 to 60% of itself, and typically moves a centre by 0.1 eV, or by 0.3 for an early metal's d and 0.7 for a metal's p."}, "notes": ["Our DFT code projects the states on free atoms' orbitals, made orthogonal by Löwdin's method, and our own script averages over energy, so counts and shares are approximate.", "A shell's centre is the mean energy of the middle 80% of its filled states, over all its element's atoms, and its marks are the means around their 10% and 90% points. Its count includes its share of the bonds, so a formally empty shell has one too.", "Energies are from the Fermi level, and states are counted down to −12 eV, or −17 for Te 5s and Te 5p. A shell may have gaps between its marks, so its centre is a mean and needn't be a level. Weight in a distant band can pull a mark far out, and the centre too.", "Densities of states are of both spins, and are converged to about 5%, except beside narrow peaks and in dips. Those at the Fermi level are averaged over about 0.1 eV, so beside a steep edge they take in its tail.", "The rest of the states lies in shells that aren't named, such as most elements' outer s, or in no orbital, as between the atoms. Most metals' empty p shells aren't projected on, so their neighbours' counts and shares take in part of that weight.", "These states are calculated without spin–orbit coupling, which would split Te 5p.", "The remaining notes are on the crystal's structure and ground state.", "A real form can lie above another if it is made at high pressure or temperature. DFT can also misrank two forms, as r²SCAN puts rutile above anatase, and hcp Co above bcc.", "r²SCAN puts Cu's and Ag's filled d levels too high, so such a compound's gap is typically 0.6 to 1.1 eV too narrow, and can close."], "caution": "The crystal's structure or ground state is in some doubt; see the notes after the results.", "structure": {"cell": {"a": 8.004, "b": 4.498, "c": 9.054, "beta": 121.93}, "sites": [["Ag", "4e", 0.0322, 0.1174, 0.1589], ["Ag", "4e", 0.3349, 0.645, 0.3471], ["Te", "4e", 0.2724, 0.1468, 0.5316]], "relaxed_in": "r²SCAN", "starting_structure": "a measured one from the Crystallography Open Database"}, "values": {"filled_shells": {"Ag 4d": {"electrons_per_atom": 9.9, "centre_eV": -4.42, "lower_mark_eV": -5.5, "upper_mark_eV": -3.2}, "Te 5s": {"electrons_per_atom": 1.9, "centre_eV": -11.52, "lower_mark_eV": -11.9, "upper_mark_eV": -7.1}, "Te 5p": {"electrons_per_atom": 4.7, "centre_eV": -2.96, "lower_mark_eV": -5.7, "upper_mark_eV": -0.6}}, "states_at_the_fermi_level_per_eV_per_atom": 0.013, "mean_states_per_eV_per_atom_in_ranges_from_the_fermi_level": {"−1.5 to 0 eV": 0.47, "−0.3 to 0 eV": 0.21, "0 to 0.3 eV": 0.005, "0 to 1.5 eV": 0.088}, "shares_at_the_fermi_level_percent": {"Te 5p": 75, "Ag 4d": 20, "Te 5s": 1, "the rest": 4}, "states_at_the_fermi_level_per_eV_per_atom_of_its_element": {"Ag 4d": 0.004, "Te 5s": 0.0, "Te 5p": 0.029}}, "ground_state": {"method": "r²SCAN", "program": "our DFT code", "energy_above_hull_meV_per_atom": 9, "magnetic_order": "none"}, "notes_on_the_results": {"notes": ["Within 1.5 eV of the Fermi level the density of states, per eV and atom and averaged over about 0.1 eV, is highest (0.62) at −1.15 eV. Within 1.5 eV of the Fermi level it is lowest (0.005) at +0.15 eV.", "The remaining notes are on the crystal's structure and ground state.", "The crystal lies 9 meV per atom above another structure of this formula, one from our own calculations in space group P2_1/c too but with its atoms arranged differently."]}, "run_times": {"this_property": ["Our DFT code, r²SCAN single point with density of states (12 atoms, 200 k-points, 1,215-point k-mesh for the density of states): 51 s on 16 vCPUs (AMD EPYC)."]}}